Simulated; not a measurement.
{"reaction": "Ta(CH2SiMe3)Cl4 → TaCl4 + CH2SiMe3", "what": "Loss of CH2SiMe3 from tetrachloro(trimethylsilylmethyl)tantalum as a radical, in the gas", "ligands": {"CH2SiMe3": "trimethylsilylmethyl"}, "about": "Each species is calculated as one uncharged molecule in vacuum, in its lowest form found, whatever its form in a real solid, liquid or vapour. Molecules are chosen to fill series, and some have never been made.", "series": ["Loss of X from TaCl4X as a radical, in the gas"], "method": {"program": "The DFT code, in Gaussian basis sets, with all electrons and scalar relativity (X2C).", "structures": "Shapes, conformers and spins were searched with the learned potential OrbMol-v2. The lowest few of each spin were then relaxed in PBE0-D3(BJ), which also gave the harmonic vibrations. That used x2c-TZVPPall on C and H, and the energies' basis on other atoms.", "energies": "Single points on those structures, each with a search for lower electronic states, in x2c-TZVPPall (quadruple zeta from K on) with added diffuse functions, and with no counterpoise correction. Open shells are unrestricted, and so is a singlet where that lowers it. Each species has the spin that is lowest in ωB97M-V, which is the main method. ωB97M(2) is a double hybrid. Its second-order term can fail badly for a partly filled d shell, above all in the first row.", "CCSD(T)": "On restricted Hartree–Fock orbitals, in x2c-TZVPPall, plus MP2's change on going to x2c-QZVPPall with added diffuse functions. Hf to Hg instead have cc-pwCVTZ-PP and cc-pwCVQZ-PP, with core potentials. The valence is correlated, with any shells just under it, and the rest is frozen. It isn't extrapolated to a complete basis.", "thermal_terms": "An ideal gas at 1 bar, of rigid rotors with PBE0-D3(BJ)'s unscaled harmonic vibrations. The entropy of modes under about 100 cm⁻¹ is damped by Grimme's formula. Only one conformer counts, so entropies and free energies of floppy molecules are rough. All the methods share these terms, and the spin–orbit shift.", "charges_and_bond_orders": "Intrinsic charges and spin populations come from the DFT code's own form of intrinsic atomic orbitals, and bond orders are Wiberg–Mayer indices in similar orbitals.", "spin_orbit_coupling": "Its shift is that of self-consistent two-component PBE0, in a triple-zeta basis with spin–orbit core potentials on heavy atoms. A light degenerate radical has its first-order lowering instead, and a free F, Cl or Br atom has its hydride's shift plus that lowering (an atom's from the DFT code's built-in PBE atom)."}, "check_against_measurements": "On 30 measured transition metals' bond enthalpies (nearly all to F, Cl or methyl, and none of them to Zr or Hf), ωB97M-V is off by a mean of 18 kJ/mol (4.8%), and passes the marks that were set beforehand. Its changes between like molecules are 23% off, and 47 of the 49 clear ones have the right sign. The other methods' mean errors are PBE0-D3(BJ) 3.7%, r²SCAN-D4 6.2%, ωB97M(2) 5.3%, CCSD(T) 3.8% on 25. CCSD(T)'s leaves out 1 case with a free Cu atom or opposed spins, withheld by a rule made after this check showed that such values can be far off.", "check_of_the_search": "Of 139 random reactions that were searched again, with 2.5 times the effort and other random starts, 0 of 263 species and 2 of 32 saddles came out over 4 kJ/mol lower. The largest fall in a barrier was 41 kJ/mol (13%). The reaction enthalpies moved by a mean of 0.1 kJ/mol (0.04%). That leaves out 1 whose repeat hadn't ended.", "products_less_reactants": {"enthalpy_at_298_K_kJ_per_mol": {"ωB97M-V": 242.2, "PBE0-D3(BJ)": 245.4, "r²SCAN-D4": 236.2, "ωB97M(2)": 257.3, "CCSD(T)": 250.3}, "agreement": "The 5 values agree on its sign. They span 21 kJ/mol, or 9% of ωB97M-V's.", "its_parts_kJ_per_mol": {"ωB97M-V electronic energy": 254.3, "spin–orbit shift": -2.3, "PBE0-D3(BJ) zero-point energy": -12.3, "heating to 298 K": 2.5}, "PBE0-D3(BJ)_entropy_at_298_K_J_per_mol_K": 216, "ωB97M-V_Gibbs_energy_at_1_bar_kJ_per_mol": {"298 K": 178, "500 K": 133, "700 K": 89}, "D3(BJ)_dispersion's_part_of_PBE0's_value_kJ_per_mol": 28.7}, "the_broken_bond_in_PBE0-D3(BJ)": {"ligand": "CH2SiMe3", "distances_Å": {"Ta–C": 2.088}, "bond_order": 0.99, "relaxed_force_constant_N_per_m": 222, "ligand's_intrinsic_charge_e": -0.16, "ligand's_Bader_charge_e": -0.3, "electronic_energy_to_part_the_unrelaxed_fragments_kJ_per_mol": 378, "their_relaxation_afterwards_kJ_per_mol": {"the rest": -75, "the ligand": -45}}, "ceilings_on_the_rate": {"method": "A rough ceiling, as no path was searched: the equilibrium constant, times the rate at which the two products would rejoin if every collision of hard spheres 5 Å across did so, and at most kT/h. A barrier to rejoining, a change of spin or the need to line up makes the real rate lower, perhaps by powers of ten. It's the forward rate alone, in the high-pressure limit, so a small molecule at a reactor's pressure can be far slower, and a surface far faster. The rates aren't checked against measurements, and an error of 10 kJ/mol changes one 8-fold at 300 °C. The methods share their entropies, whose error can be tenfold too, and isn't in the spread.", "200 °C": {"log10_of_the_rate_per_s": {"ωB97M-V": -5.7, "PBE0-D3(BJ)": -6.0, "r²SCAN-D4": -5.0, "ωB97M(2)": -7.4, "CCSD(T)": -6.6}, "spread_across_methods_in_powers_of_ten": 2.3, "in_ωB97M-V": {"set_by": "the products' parting", "ΔH_kJ_per_mol": 241, "log10_of_the_prefactor_of_exp(−ΔH/RT)_per_s": 20.9}}, "300 °C": {"log10_of_the_rate_per_s": {"ωB97M-V": -1.0, "PBE0-D3(BJ)": -1.3, "r²SCAN-D4": -0.5, "ωB97M(2)": -2.4, "CCSD(T)": -1.8}, "spread_across_methods_in_powers_of_ten": 1.9, "in_ωB97M-V": {"set_by": "the products' parting", "ΔH_kJ_per_mol": 240, "log10_of_the_prefactor_of_exp(−ΔH/RT)_per_s": 20.8}}, "400 °C": {"log10_of_the_rate_per_s": {"ωB97M-V": 2.2, "PBE0-D3(BJ)": 2.0, "r²SCAN-D4": 2.7, "ωB97M(2)": 1.0, "CCSD(T)": 1.6}, "spread_across_methods_in_powers_of_ten": 1.6, "in_ωB97M-V": {"set_by": "the products' parting", "ΔH_kJ_per_mol": 239, "log10_of_the_prefactor_of_exp(−ΔH/RT)_per_s": 20.7}}}, "species": [{"species": "Ta(CH2SiMe3)Cl4", "name": "tetrachloro(trimethylsilylmethyl)tantalum", "formula": "C4H11Cl4SiTa", "spin": "singlet", "starts_relaxed": {"by the learned potential": 32, "by DFT, until clearly higher": 1}, "in_PBE0-D3(BJ)": {"bonds_to_the_centre": [{"ligand": "CH2SiMe3", "count": 1, "distances_Å": {"Ta–C": 2.088}, "bond_order": 0.99, "relaxed_force_constant_N_per_m": 222, "ligand's_intrinsic_charge_e": -0.16}, {"ligand": "Cl", "count": 1, "distances_Å": {"Ta–Cl": 2.277}, "bond_order": 1.03, "relaxed_force_constant_N_per_m": 252, "ligand's_intrinsic_charge_e": -0.27}, {"ligand": "Cl", "count": 2, "distances_Å": {"Ta–Cl": 2.317}, "bond_order": 0.94, "relaxed_force_constant_N_per_m": 217, "ligand's_intrinsic_charge_e": -0.32}, {"ligand": "Cl", "count": 1, "distances_Å": {"Ta–Cl": 2.291}, "bond_order": 0.99, "relaxed_force_constant_N_per_m": 229, "ligand's_intrinsic_charge_e": -0.29}], "angles_degrees": {"C–Ta–Cl": [89, 115, 116], "Cl–Ta–Cl": [90, 91, 92, 129, 176]}, "centre's_charge_e": {"intrinsic": 1.35, "Bader": 2.54}, "dipole_moment_D": 2.5, "highest_filled_level_eV": -8.45, "orbital_gap_eV": 5.33, "zero_point_energy_kJ_per_mol": 375.1, "entropy_at_298_K_J_per_mol_K": 554, "strongest_harmonic_infrared_bands_[cm⁻¹,km/mol]": [[361, 142], [399, 82], [687, 98], [863, 203], [944, 149]], "atoms_Å": "Ta 0.000 0.000 0.000; C -4.609 -1.342 1.343; Si -2.792 -1.050 1.690; C -2.602 0.264 3.003; C -1.984 -2.649 2.218; C -2.040 -0.446 0.042; H -4.748 -2.095 0.565; H -5.103 -0.424 1.019; H -5.114 -1.694 2.246; H -3.024 1.216 2.674; H -3.126 -0.041 3.912; H -1.555 0.435 3.260; H -0.929 -2.512 2.462; H -2.048 -3.403 1.431; H -2.486 -3.044 3.104; H -2.238 -1.235 -0.691; H -2.598 0.452 -0.237; Cl 0.775 0.707 -2.020; Cl -0.520 2.166 0.635; Cl 1.146 -0.287 1.963; Cl 0.415 -2.213 -0.548"}}, {"species": "TaCl4", "name": "tantalum tetrachloride", "formula": "Cl4Ta", "spin": "doublet", "⟨S²⟩_in_ωB97M-V": 0.752, "starts_relaxed": {"by the learned potential": 16, "by DFT, until clearly higher": 5}, "in_PBE0-D3(BJ)": {"bonds_to_the_centre": [{"ligand": "Cl", "count": 4, "distances_Å": {"Ta–Cl": 2.266}, "bond_order": 1.06, "relaxed_force_constant_N_per_m": 278, "ligand's_intrinsic_charge_e": -0.29}], "angles_degrees": {"Cl–Ta–Cl": [103, 124]}, "centre's_charge_e": {"intrinsic": 1.15, "Bader": 2.23}, "centre's_intrinsic_spin_population": 0.91, "dipole_moment_D": 0.0, "highest_filled_level_eV": -5.84, "orbital_gap_eV": 2.72, "zero_point_energy_kJ_per_mol": 12.6, "entropy_at_298_K_J_per_mol_K": 382, "strongest_harmonic_infrared_bands_[cm⁻¹,km/mol]": [[107, 7], [392, 58], [406, 204]], "atoms_Å": "Ta 0.000 0.000 0.000; Cl 0.661 -1.938 -0.971; Cl 1.082 1.975 -0.246; Cl 0.254 -0.437 2.209; Cl -1.998 0.399 -0.992"}}, {"species": "CH2SiMe3", "name": "trimethylsilylmethyl radical", "formula": "C4H11Si", "smiles": "[CH2][Si](C)(C)C", "spin": "doublet", "⟨S²⟩_in_ωB97M-V": 0.753}], "run_times": ["search over shapes, conformers and spins, with the learned potential OrbMol-v2, 3 runs (5 to 21 atoms): 24 to 124 s each on 4 vCPUs (AMD EPYC).", "PBE0-D3(BJ) relaxations and vibrations, in the DFT code (21 atoms): 381 s on 16 vCPUs (AMD EPYC).", "single points in four functionals, with PBE0's charges and bond orders, in the DFT code (21 atoms): 150 s on 16 vCPUs (AMD EPYC).", "PBE0-D3(BJ) relaxations and vibrations, in the DFT code, 2 runs (5 to 16 atoms): 125 to 1,761 s each on 4 vCPUs (AMD EPYC).", "single points in four functionals, with PBE0's charges and bond orders, in the DFT code, 2 runs (5 to 16 atoms): 114 to 140 s each on 4 vCPUs (AMD EPYC).", "PBE0 single points without and with spin–orbit coupling, in the DFT code (21 atoms): 77 s on 8 vCPUs (AMD EPYC).", "CCSD(T) in a triple-zeta basis, and MP2 in a quadruple-zeta one, in the DFT code (21 atoms): 35 s on one H200.", "PBE0 single points without and with spin–orbit coupling, in the DFT code, 2 runs (5 to 16 atoms): 47 to 94 s each on 4 vCPUs (AMD EPYC).", "CCSD(T) in a triple-zeta basis, and MP2 in a quadruple-zeta one, in the DFT code, 2 runs (5 to 16 atoms): 214 to 222 s each on 16 vCPUs (AMD EPYC).", "PBE0-D3(BJ) single points of the two unrelaxed fragments, in the DFT code (5 atoms): 17 s on 8 vCPUs (AMD EPYC)."]}